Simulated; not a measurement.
{"formula": "ScMg5", "space_group": "C2/m", "property": "electric field gradients and quadrupole couplings", "method": {"name": "r²SCAN", "program": "dft", "known_error": "In our tests on 74 crystals, 83 quadrupole couplings of various elements lay typically 10% from the measured ones, and within 25% four times in five, though small ones can be far off."}, "notes": ["The gradients are for atoms at rest. Vzz is the tensor's principal value of largest size. A coupling is the size of eQVzz/h, for the isotope's tabulated quadrupole moment Q (Stone, IAEA, INDC(NDS)-0833, 2021). A site's number counts its element's sites in the structure's order."], "caution": "Some of these results are doubtful; see the notes after them.", "values": {"sites": {"Sc": {"Vzz_1e21_V_per_m2": -2.04, "asymmetry": 0.5, "Vzz_axis": "along b", "isotope": "45Sc", "quadrupole_coupling_size_MHz": 10.8, "highest_NQR_line_MHz": 2.26}, "Mg1": {"Vzz_1e21_V_per_m2": -0.96, "asymmetry": 0.87, "isotope": "25Mg", "quadrupole_coupling_size_MHz": 4.62, "highest_NQR_line_MHz": 1.25}, "Mg2": {"Vzz_1e21_V_per_m2": 0.49, "asymmetry": 0.01, "isotope": "25Mg", "quadrupole_coupling_size_MHz": 2.34, "highest_NQR_line_MHz": 0.703}, "Mg3": {"Vzz_1e21_V_per_m2": -0.57, "asymmetry": 0.2, "isotope": "25Mg", "quadrupole_coupling_size_MHz": 2.73, "highest_NQR_line_MHz": 0.813}}}, "structure": {"cell": {"a": 11.67, "b": 3.612, "c": 6.823, "beta": 107.58}, "sites": [["Sc", "2a", 0, 0, 0], ["Mg", "2c", 0, 0, 0.5], ["Mg", "4i", 0.3293, 0, 0.6669], ["Mg", "4i", 0.3307, 0, 0.1643]], "relaxed_in": "r²SCAN", "starting_structure": "a calculated one from the Alexandria database"}, "ground_state": {"method": "r²SCAN", "program": "dft", "energy_above_hull_meV_per_atom": 23, "magnetic_order": "none"}, "notes_on_the_results": {"notes": ["At Mg1, Mg2 and Mg3, a coarser mesh of k-points may change the gradient by up to a quarter, or by 0.04 × 10²¹ V/m² where it is small.", "Where the asymmetry is near 1, Vzz's sign and axis say little.", "The remaining notes are on the crystal's structure and ground state.", "Another structure of this formula, one from Alexandria in space group Cmmm, lies 14 meV per atom below the crystal."]}, "run_times": {"this_property": ["r²SCAN single point with electric field gradients, 2 runs (6 atoms): 13 s (1,470 k-points) and 20 s (3,159 k-points) on 16 vCPUs (Intel Xeon)."]}}